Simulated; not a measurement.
{"material": "amorphous Al₇₁Si₂₂Hf₇ oxynitride with 39% N", "family": "amorphous high-κ oxides", "design": {"base": "Al", "second": "Hf", "second_percent": 7, "third": "Si", "third_percent": 22, "fourth": null, "fourth_percent": 0, "nitrogen": 39}, "nominal_atomic_percent": {"Al": 29.87, "Hf": 2.95, "N": 22.59, "O": 35.33, "Si": 9.26}, "method": "One cell of this glass, which learned potentials quenched from the melt and DFT then relaxed. One cell's values scatter about the glass's. Springs kept the hot anions from pairing. So fast a quench leaves more disorder than a real glass has, and the composition may really crystallise or unmix. VASP then calculated the cells in r²SCAN+rVV10 at one k-point, without spin. A cell counts as relaxed if no force is over 0.15 eV/Å. A learned potential proposes how the ions follow a strain or a field, and directions in which it slides are pinned. That can leave one cell's modulus a fifth too high. The moduli are Voigt's averages, an upper bound. Neighbours are counted within 1.32 times the cation's usual distance to its three nearest anions, and their means are over the cations. The mean bond length averages each kind of bond's median. The formation energy is from the elements' crystals and molecules, whose runs had their own cutoff and k-meshes, with no correction. The electrons' responses are plain r²SCAN's. The spectrum is of independent electrons on a finer mesh, with the empty bands raised by HSE06's shift. Tauc's line is fitted where α is 30,000 to 200,000 per cm, and no gap is given where it ends well below the cells' lowest transitions. The index is at 633 nm, from ε∞ in a finite field, with that spectrum's dispersion.", "check_against_measurements": {"summary": "Against measurements on dense films and bulk glasses of oxides and oxynitrides, this method's mean error, and its root-mean-square error in a change, were: density 1% low and 5% (45 cases); Young's modulus 18% low and 21% (29 cases); index 1% high and 3% (34 cases); dielectric constant κ 3% low and 37% (76 cases); Tauc gap 13% low and 23% (31 cases, and 1 with no value). Over amorphous materials of all sorts, they were 1% high and 2% for 50 bond lengths, and 1% high and 13% for 53 coordination numbers. No formation energy or thermal conductivity was compared.", "properties": {"density": {"bar": "met", "least_change_taken_as_resolved": "12%"}, "Young's modulus": {"bar": "missed, with an error in a change of 21% (23% among films), against a bar of 11% and 64% for predicting no change", "least_change_taken_as_resolved": "26%"}, "refractive index": {"bar": "missed, with an error in a change of 4.1% among films, against a bar of 3.5% and 19% for predicting no change", "least_change_taken_as_resolved": "7%"}, "dielectric constant κ": {"bar": "missed, with an error in a change of 37% (45% among films), against a bar of 15% and 90% for predicting no change", "least_change_taken_as_resolved": "57%"}, "Tauc gap": {"bar": "missed, with an error in a change of 23%, against a bar of 9% and 39% for predicting no change", "least_change_taken_as_resolved": "26%"}, "mean bond length": {"bar": "missed, with an error in a change of 2.7% among films, against a bar of 2% and 22% for predicting no change", "least_change_taken_as_resolved": "4%"}, "mean coordination number": {"bar": "missed, with an error in a change of 13% (15% among films), against a bar of 10% and 69% for predicting no change", "least_change_taken_as_resolved": "17%"}}}, "atoms_in_the_cell": {"Al": 29, "Hf": 3, "N": 23, "O": 35, "Si": 10}, "density_g_per_cm3": 3.595, "youngs_modulus_gpa": 165.057, "mean_coordination": 4.333, "mean_bond_length_angstrom": 1.831, "formation_energy_ev_per_atom": -2.359, "bulk_modulus_gpa": 121.301, "shear_modulus_gpa": 64.819, "failures": [], "structure_from_the_learned_potential": {"cubic_cell_side_angstrom": 10.478, "positions_angstrom": {"Al": [[6.789, 8.607, 1.597], [2.355, 6.799, 10.115], [1.55, 8.658, 2.795], [2.82, 0.696, 6.154], [0.321, 0.409, 4.469], [2.924, 4.014, 2.916], [8.99, 8.33, 3.423], [1.642, 9.205, 7.737], [4.583, 4.833, 8.85], [5.735, 7.183, 9.563], [3.342, 2.514, 0.48], [0.915, 1.675, 2.29], [9.099, 2.86, 3.977], [8.802, 7.116, 0.567], [0.698, 1.328, 9.477], [5.14, 1.769, 8.275], [6.393, 9.648, 7.586], [0.152, 4.654, 8.576], [1.863, 10.056, 0.455], [2.623, 3.152, 8.063], [7.643, 4.469, 8.42], [9.096, 8.593, 6.047], [3.2, 0.414, 3.042], [7.926, 0.239, 5.131], [4.677, 5.503, 1.133], [0.094, 5.858, 3.108], [0.308, 4.686, 0.891], [7.3, 2.998, 6.358], [10.282, 2.085, 6.724]], "Hf": [[4.274, 5.139, 5.528], [1.283, 4.963, 5.831], [3.657, 8.124, 5.209]], "N": [[2.92, 9.419, 6.543], [6.483, 0.79, 4.183], [8.482, 1.656, 2.564], [8.706, 1.963, 5.664], [8.384, 7.041, 4.871], [5.027, 8.684, 0.819], [7.031, 2.614, 8.178], [2.177, 8.245, 0.995], [5.395, 6.942, 5.359], [10.008, 4.811, 4.54], [0.257, 0.776, 0.706], [3.417, 8.933, 3.278], [3.537, 4.609, 7.378], [1.36, 10.456, 3.019], [9.396, 9.73, 4.563], [7.281, 9.109, 6.04], [0.88, 3.472, 7.338], [7.901, 4.714, 6.575], [2.6, 6.468, 5.384], [10.37, 8.715, 7.269], [3.531, 0.582, 0.999], [4.118, 6.218, 10.0], [3.755, 1.104, 4.641]], "O": [[1.414, 4.987, 2.318], [0.115, 6.007, 7.436], [3.706, 4.07, 1.259], [9.126, 4.427, 9.374], [7.084, 7.332, 0.28], [6.265, 5.446, 8.885], [2.483, 2.379, 2.284], [9.608, 5.859, 1.566], [10.22, 3.091, 1.312], [6.002, 2.615, 2.269], [9.661, 7.29, 9.584], [1.928, 2.592, 9.723], [6.871, 8.387, 3.388], [5.315, 0.435, 9.445], [6.311, 5.144, 1.673], [5.654, 2.937, 5.684], [5.651, 8.307, 8.307], [6.394, 0.118, 1.473], [0.224, 2.119, 3.86], [7.761, 10.416, 8.383], [0.244, 7.602, 3.335], [2.551, 3.965, 4.677], [1.628, 10.326, 9.154], [1.675, 7.658, 8.725], [4.418, 3.07, 9.436], [0.988, 0.902, 6.074], [1.189, 5.315, 9.969], [8.187, 1.675, 10.401], [4.765, 4.384, 3.633], [7.584, 4.222, 3.89], [3.985, 6.586, 2.284], [5.6, 0.658, 6.767], [3.415, 1.707, 7.488], [8.682, 8.513, 1.695], [9.768, 1.571, 8.392]], "Si": [[9.281, 1.717, 1.078], [8.097, 1.423, 8.805], [3.782, 8.105, 1.826], [6.2, 4.118, 2.886], [6.766, 7.819, 4.97], [4.997, 10.352, 0.437], [6.841, 1.268, 2.621], [0.063, 7.416, 8.276], [5.285, 1.373, 5.23], [8.467, 5.339, 5.145]]}}, "structure_relaxed_by_dft": {"cubic_cell_side_angstrom": 10.465, "positions_angstrom": {"Al": [[6.789, 8.604, 1.583], [2.34, 6.795, 10.107], [1.566, 8.64, 2.805], [2.81, 0.693, 6.149], [0.327, 0.401, 4.462], [2.919, 4.01, 2.91], [8.986, 8.329, 3.406], [1.628, 9.196, 7.726], [4.546, 4.854, 8.809], [5.717, 7.183, 9.559], [3.324, 2.507, 0.486], [0.905, 1.68, 2.296], [9.103, 2.866, 3.982], [8.788, 7.102, 0.568], [0.681, 1.326, 9.469], [5.131, 1.776, 8.262], [6.387, 9.639, 7.566], [0.15, 4.634, 8.572], [1.846, 10.042, 0.463], [2.627, 3.138, 8.082], [7.623, 4.473, 8.421], [9.08, 8.567, 6.024], [3.19, 0.423, 3.036], [7.916, 0.242, 5.128], [4.674, 5.489, 1.122], [0.103, 5.846, 3.128], [0.31, 4.682, 0.901], [7.282, 2.999, 6.356], [10.267, 2.075, 6.716]], "Hf": [[4.29, 5.108, 5.506], [1.327, 4.963, 5.863], [3.677, 8.119, 5.207]], "N": [[2.916, 9.403, 6.534], [6.47, 0.788, 4.179], [8.483, 1.655, 2.574], [8.683, 1.96, 5.664], [8.392, 7.035, 4.865], [5.025, 8.677, 0.807], [7.009, 2.623, 8.178], [2.173, 8.23, 0.995], [5.405, 6.914, 5.346], [10.004, 4.781, 4.553], [0.242, 0.763, 0.712], [3.43, 8.93, 3.268], [3.474, 4.622, 7.35], [1.352, 10.437, 3.006], [9.382, 9.722, 4.557], [7.264, 9.101, 6.021], [0.884, 3.444, 7.346], [7.888, 4.713, 6.578], [2.613, 6.472, 5.342], [10.351, 8.691, 7.247], [3.519, 0.579, 0.996], [4.103, 6.222, 9.984], [3.741, 1.111, 4.637]], "O": [[1.418, 4.98, 2.324], [0.128, 5.983, 7.424], [3.708, 4.057, 1.255], [9.108, 4.414, 9.369], [7.073, 7.321, 0.274], [6.233, 5.449, 8.859], [2.482, 2.369, 2.29], [9.6, 5.856, 1.576], [10.219, 3.084, 1.324], [6.003, 2.606, 2.254], [9.637, 7.266, 9.565], [1.916, 2.58, 9.73], [6.871, 8.367, 3.368], [5.314, 0.461, 9.445], [6.317, 5.124, 1.638], [5.632, 2.952, 5.681], [5.64, 8.311, 8.304], [6.395, 0.116, 1.473], [0.233, 2.115, 3.871], [7.743, 10.406, 8.378], [0.251, 7.594, 3.335], [2.572, 3.967, 4.674], [1.61, 10.313, 9.144], [1.669, 7.645, 8.711], [4.377, 3.09, 9.39], [0.979, 0.883, 6.077], [1.189, 5.305, 9.96], [8.164, 1.679, 10.401], [4.773, 4.382, 3.609], [7.581, 4.217, 3.883], [3.993, 6.576, 2.276], [5.607, 0.67, 6.758], [3.415, 1.7, 7.478], [8.677, 8.513, 1.679], [9.739, 1.572, 8.386]], "Si": [[9.269, 1.709, 1.081], [8.074, 1.429, 8.801], [3.785, 8.096, 1.817], [6.211, 4.111, 2.867], [6.766, 7.805, 4.953], [4.988, 10.347, 0.44], [6.843, 1.264, 2.619], [0.059, 7.4, 8.261], [5.271, 1.377, 5.219], [8.471, 5.334, 5.153]]}}, "run_times": ["melt and quench on the learned potential PET-MAD-S 1.6 (with VASP's single points, to correct its pressure), 6 runs (100 to 102 atoms): 3,329 to 5,841 s each on 4 vCPUs (AMD EPYC, Intel Xeon).", "r²SCAN+rVV10 relaxation in VASP, 6 runs (100 to 102 atoms): 248 to 385 s each on 16 vCPUs (AMD EPYC).", "r²SCAN response to a field in VASP, 4 runs (100 to 102 atoms): 896 to 1,325 s each on 16 vCPUs (AMD EPYC, Intel Xeon).", "r²SCAN+rVV10 force constants in VASP, 4 runs (100 to 102 atoms): 376 to 1,277 s each on 16 vCPUs (AMD EPYC, Intel Xeon).", "r²SCAN+rVV10 elastic constants in VASP, 6 runs (100 to 102 atoms): 632 to 991 s each on 16 vCPUs (AMD EPYC, Intel Xeon).", "HSE06 levels in VASP, 4 runs (100 to 102 atoms): 104 to 133 s each on 16 vCPUs (AMD EPYC).", "r²SCAN optical spectrum in VASP, 4 runs (100 to 102 atoms): 298 to 674 s each on 16 vCPUs (AMD EPYC)."]}